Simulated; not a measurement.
{"formula": "KScPuBr6", "space_group": "P-31c", "property": "effective masses", "method": {"name": "r²SCAN+rVV10 without spin–orbit coupling or phonons, as the bare bands' conductivity masses, averaged over each edge's carriers at 300 K", "program": "The DFT code and BoltzTraP2 26.3.1"}, "notes": ["A carrier's mass is the harmonic mean over directions.", "The distance to the next band is the least at one k-point, among the states within 0.1 eV of the edge.", "A density-of-states mass is that of one band with both spins which would hold as many carriers.", "Spin–orbit coupling splits a degenerate valence top, and can make the holes' density-of-states mass lighter.", "The moments are held in their order, which a real crystal may have lost at 300 K. Another order, even of nearly the same energy, can halve or double a heavy mass.", "Values are capped at 50 mₑ. A heavier mass is only rough, and the interpolation's noise can make it far too light.", "In reality an actinide's 5f bands are much changed by spin–orbit coupling and by correlation, which are left out, so the figures for any edge that is made of them are only a rough guide.", "The remaining notes are on the crystal's structure and ground state.", "A partly filled 5f shell has several states in r²SCAN, and a calculation can end in one that is up to 0.1 eV per atom above the lowest, with another gap and another ranking of the magnetic orders.", "r²SCAN puts the filled 5f levels of plutonium too high and the empty ones too low, so the real gap may be much wider than r²SCAN's, as it was by 1.5 to 2 eV in our tests of three dioxides.", "With spin–orbit coupling a gap in r²SCAN+rVV10 is usually too narrow, so it needn't be nearer the real one than the gap without.", "r²SCAN+rVV10 can choose the wrong magnetic order, or give one to a crystal that really has none."], "caution": "Some of these results are doubtful; see the notes after them.", "values": {"electron_mass_mₑ": 12, "electron_masses_by_direction_mₑ": {"in the ab plane": 9.6, "along c": 27}, "electron_density_of_states_mass_mₑ": 4.6, "effective_density_of_conduction_states_at_300_K_per_cm3": 2.5e+20, "conduction_bottom_at": "Γ", "distance_to_the_next_conduction_band_of_its_spin_eV": 0.0, "distance_to_the_conduction_bottom_of_the_other_spin_eV": 0.32, "hole_mass_mₑ": 27, "hole_masses_by_direction_mₑ": {"in the ab plane": 18, "along c": "over 50"}, "hole_density_of_states_mass_mₑ": 15, "effective_density_of_valence_states_at_300_K_per_cm3": 1.4e+21, "valence_top_at": "Γ", "distance_to_the_next_valence_band_of_its_spin_eV": 0.0, "distance_to_the_valence_top_of_the_other_spin_eV": "over 3"}, "structure": {"cell": {"a": 7.314, "c": 13.452}, "sites": [["K", "2b", 0, 0, 0], ["Sc", "2c", "1/3", "2/3", 0.25], ["Pu", "2d", "2/3", "1/3", 0.25], ["Br", "12i", 0.0289, 0.3787, 0.1328]], "relaxed_in": "r²SCAN+rVV10", "starting_structure": "a calculated one from the Alexandria database"}, "ground_state": {"method": "r²SCAN+rVV10", "program": "dft", "energy_above_hull_meV_per_atom": 25, "magnetic_order": "ferromagnetic", "kind_of_order_is_decided_in_this_method": false}, "notes_on_the_results": {"notes": ["Spin–orbit coupling, which is left out, takes much of r²SCAN+rVV10's gap, so the real masses may be far from these, and even several times lighter.", "Holes, whose edge lies at Γ: 18.3 mₑ in the ab plane and 890 along c, with a harmonic mean of 27.1. Their density-of-states mass, that of one band with both spins which would hold as many carriers as all their valleys do, is 14.7 mₑ. Four bands of one spin meet at the edge, to within 5 meV. The other spin's edge lies about 3.84 eV lower.", "The gap of these bands, 0.20 eV, is well under HSE06's, 0.98, so their edges may be other states than the real ones, or have other shapes.", "The remaining notes are on the crystal's structure and ground state.", "The ground state's moments on plutonium are the spins alone, without the orbital moments that spin–orbit coupling brings. The real moments on plutonium, and their order, may be quite different, or they may vanish.", "The magnetic order is undecided, since the lowest states are too close to rank with confidence."], "on_the_method": {"known_error": "We have no test on magnets or on bands as narrow as its electrons' and holes', whose masses depend strongly on the functional, and whose real carriers often hop as small polarons."}}, "run_times": {"this_property": ["r²SCAN+rVV10 single point with band energies, 4 runs (18 atoms, 108 k-points, spin-polarised): from 86 s (bands at 17 k-points) to 5.6 min (bands at 320 k-points) on 16 vCPUs (Intel Xeon), summing to 14 min.", "BoltzTraP2, band interpolation and Boltzmann transport (18 atoms, 16 bands, 60 irreducible k-points): 4 s on 4 vCPUs (Intel Xeon).", "Together these used 3.7 vCPU-hours."]}}